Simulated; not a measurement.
{"formula": "TaNb2Rh5", "space_group": "Pbam", "property": "plasma frequency and Fermi velocity", "method": {"name": "r²SCAN", "program": "The DFT code and BoltzTraP2 26.3.1", "known_error": "In our tests on 28 metals, its plasma frequencies missed the measured ones by 13% in the median and were mostly too high, most of all in the magnets Fe and FeSn, at 1.7 and 2.6 times the measured."}, "notes": ["BoltzTraP2 interpolated the bands from 1017 irreducible k-points. The sums over the Fermi surface are at 300 K, without spin–orbit coupling. The plasma frequency is Drude's, unscreened. All electrons are taken to have one mean free path λ, which isn't calculated. Correlations that make electrons heavier are left out."], "values": {"plasma_frequency_eV": 3.33, "rms_fermi_velocity_1e5_m_per_s": 2.86, "resistivity_times_mean_free_path_1e-16_ohm_m2": 13.9, "lowest_plasma_frequency_eV": 2.86, "highest_plasma_frequency_eV": 3.83, "resistivity_times_mean_free_path_along_best_axis_1e-16_ohm_m2": 10.7, "resistivity_times_mean_free_path_along_worst_axis_1e-16_ohm_m2": 18.2}, "structure": {"cell": {"a": 5.561, "b": 11.068, "c": 3.961}, "sites": [["Ta", "2a", 0, 0, 0], ["Nb", "4h", 0.1952, 0.3588, 0.5], ["Rh", "2c", 0, 0.5, 0], ["Rh", "4g", 0.0348, 0.7538, 0], ["Rh", "4h", 0.2201, 0.1154, 0.5]], "relaxed_in": "r²SCAN", "starting_structure": "a calculated one from the Alexandria database"}, "ground_state": {"method": "r²SCAN", "program": "dft", "energy_above_hull_meV_per_atom": 46, "magnetic_order": "none"}, "notes_on_the_results": {"notes": ["The plasma frequency is 3.83 eV along c, 3.25 along a and 2.86 along b, with a root mean square of 3.33. On their own k-mesh, these sums have 0.79 states per eV and atom at the Fermi level.", "The resistivity times λ is 10.7 × 10⁻¹⁶ Ω m² along c, 14.7 along a and 18.2 along b, with a harmonic mean of 13.9."]}, "run_times": {"this_property": ["r²SCAN single point with band energies, 8 runs (16 atoms, 180 k-points): from 22 s (bands at 64 k-points) to 65 s (bands at 320 k-points) on 16 vCPUs, summing to 5.0 min.", "BoltzTraP2, band interpolation and Boltzmann transport, 4 runs (16 atoms, 12 bands): from 3 s (64 irreducible k-points) to 7 s (1,017 irreducible k-points) on 4 vCPUs (Intel Xeon), summing to 17 s.", "Together these used 82 vCPU-minutes."]}}